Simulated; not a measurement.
{"formula": "Ba3Si2B6O16", "space_group": "P-1", "property": "point defect", "of": {"defect": "P on Si's site"}, "method": {"name": "HSE06 supercell at one k-point, with the atoms held where r²SCAN left them after a search in PBEsol, and corrected for its size", "program": "VASP 6.6.1, with our DFT code for the band gap and the permittivities, and pydefect 0.10.1 for the correction"}, "notes": ["Charges from +1 to −3 were calculated, in a supercell of 108 atoms whose images lie 10.6 Å apart. There, at one mean-value k-point, away from Γ, VASP relaxed 20 defect structures with PBEsol, and then, with r²SCAN, the best at each charge that the defect held. A relaxation stops, often at its first step in the second functional, once it is predicted to gain under 4 meV more in the first or 8 meV in the second, and that gain is counted. One that runs out of steps may have up to 50 meV left. The size correction (after Kumagai and Oba) uses a static permittivity of 7.6 to 8.7 by axis.", "Only the nearest neighbours are listed, so longer bonds may be left out.", "The remaining notes are on the crystal's structure and ground state.", "The gap in r²SCAN is typically 20 to 30% too narrow, by our tests."], "caution": "Some of these results are doubtful; see the notes after them.", "structure": {"cell": {"a": 5.032, "b": 7.572, "c": 8.547, "alpha": 77.17, "beta": 77.73, "gamma": 87.36}, "sites": [["Ba", "1a", 0, 0, 0], ["Ba", "2i", 0.1211, 0.5798, 0.7341], ["Si", "2i", 0.2589, 0.1738, 0.5595], ["B", "2i", 0.3167, 0.7597, 0.296], ["B", "2i", 0.469, 0.3047, 0.9755], ["B", "2i", 0.4787, 0.0916, 0.253], ["O", "2i", 0.0287, 0.7267, 0.3888], ["O", "2i", 0.2003, 0.3242, 0.9943], ["O", "2i", 0.2786, 0.972, 0.6724], ["O", "2i", 0.2847, 0.1783, 0.3665], ["O", "2i", 0.3551, 0.6391, 0.1784], ["O", "2i", 0.3655, 0.9451, 0.2048], ["O", "2i", 0.4041, 0.7715, 0.8954], ["O", "2i", 0.4987, 0.7057, 0.4147]], "relaxed_in": "r²SCAN", "starting_structure": "a measured one from the Crystallography Open Database"}, "values": {"host_band_gap_eV": 7.37, "stable_charges": null, "transition_levels": [{"charges": "+1/-1", "above_valence_band_eV": 5.09, "below_conduction_band_eV": 2.28}, {"charges": "-1/-3", "above_valence_band_eV": null, "below_conduction_band_eV": null}]}, "ground_state": {"method": "r²SCAN", "program": "our DFT code", "energy_above_hull_meV_per_atom": 0, "magnetic_order": "none"}, "notes_on_the_results": {"notes": ["VASP then ran HSE06 on five of the defect's structures and on the perfect cell, with the atoms held. Those are the states that were stable in r²SCAN or might become so, and the hybrid hasn't tested any other charge. The valence-band top is the perfect cell's highest level, moved by r²SCAN's step from its k-point to the true top, and the gap of 7.4 eV is HSE06's by our DFT code.", "The study in r²SCAN has these doubts. At a charge of −3, but for the move of the conduction-band bottom to HSE06's, electrons are bound hardly more deeply than in the perfect crystal, if at all, and may lie on the host. So that charge isn't counted. Whether a charge more negative than −1 is stable isn't known, since that turns on an energy that this method can't give. The hybrid ran only on its structures, so a level beside a charge of −3 isn't settled here either.", "As the Fermi level rises through the gap, the defect's charge seems to go from +1 to −1, then −3. (+1/−1) lies 5.09 eV above the valence-band top and 2.28 eV below the conduction-band bottom. It takes more than one electron at once (negative U), and there the charge 0 lies 0.72 eV higher. (−1/−3) isn't settled, and came out 6.77 eV above the valence-band top and 0.60 eV below the conduction-band bottom. It takes more than one electron at once (negative U), and there the charge −2 lies 0.31 eV higher.", "Counting from the valence-band top, the study from r²SCAN's energies, in the same gap, has (+1/−1) at 5.07 eV; (−1/−3) at 6.79 eV. Not all of that study's levels are settled.", "At a charge of +1, it has 4 O at 1.54 Å, where Si had 4 O at 1.63 Å. At a charge of −1, it has 3 O at 1.63 to 1.67 Å, where Si had 4 O at 1.63 Å (of which 1 O is now 2.29 Å away), and lies 0.3 Å off the site, and one O atom has moved 1.1 Å off its site. At a charge of −3, it has 3 O at 1.63 to 1.65 Å, where Si had 4 O at 1.63 Å (of which 1 O is now 2.40 Å away), and lies 0.3 Å off the site, and 2 O atoms have moved 1.0 to 1.2 Å off their sites.", "HSE06 often makes so wide a gap too narrow, by a few tenths of an eV or, in the widest, by over 2 eV, so levels may lie further from one edge or both than is given, and one just inside the true gap may be missed."], "on_the_method": {"known_error": "Twenty donors' levels were 0.13 eV from measured ones on average, but the eight deeper than 0.1 eV were 0.3 off and the worst 1.2."}}, "run_times": {"this_property": ["Our DFT code, r²SCAN single point (27 atoms, 36 k-points): 5 s on 16 vCPUs (AMD EPYC).", "Our DFT code, HSE06 single point with band energies (27 atoms, 24 k-points, bands at 3 k-points): 3.8 min on 16 vCPUs (Intel Xeon).", "Our DFT code, r²SCAN single point with band energies (27 atoms, 72 k-points, bands at 4 k-points): 12 s on 16 vCPUs (Intel Xeon).", "Our DFT code, r²SCAN DFPT Γ-point phonons, permittivity and Born charges with their ground state (27 atoms, 36 k-points, further k-points of its own for the field's response): 5 s on one H100 GPU.", "pydefect, finite-size charge corrections, 26 runs: 2 to 3 s each on 4 vCPUs, summing to 56 s.", "Its runs, timed or not, include those on the perfect crystal, and the semilocal search for the defect's structures."]}}